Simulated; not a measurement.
{"material": "amorphous SiO₂/largely crystalline HfO₂ with an oxide layer of 50% Al and 50% Dy, at 3.6×10¹⁴ cations/cm²", "family": "thinner and thicker dipole layers between amorphous silica and largely crystalline hafnia", "design": {"dopant": "Al", "codopant": "Dy", "share": 50, "cations": 4}, "added_cations_1e14_per_cm2": {"Al": 1.81, "Dy": 1.81}, "method": "Learned potentials made this structure. NEP89 quenched the two films, and PET-MAD relaxed them, and then, with every mass set to 25 u, melted the middle of the stack at 5000 K, held it at 3200 K for 4.5 ps, cooled it to 1400 K in 9 ps and then to 100 K, and relaxed it. r²SCAN in our DFT code at 500 eV (PAW, Γ point, dipole correction) then relaxed it for up to 12 steps, towards 0.12 eV/Å. Atoms tagged 0 stayed where the potentials put them, and those tagged 2 moved as one body. The undoped stacks' and crystalline oxides' values were calculated beforehand in our DFT code, with the same PAW files. A threshold shift is the vacuum step of a blank, which is the same stack with a layer of HfO₂, less this stack's. The learned potential is poor for open 4f shells, so it melted Y in place of Dy, and only the DFT relaxation tells the two apart. There Dy is trivalent, with its 4f electrons held in the core, so their levels are left out of the gap. The blank's layer has as many cations as this one. What HSE06 adds to the blank is taken from a blank with eight. No cell was tested for whether bonds still join the silica to the hafnia.", "check_against_measurements": "At this dose the method failed its check. With La, Al and Y, mean shifts from the blank were 0.165 V off, where predicting no shift gives 0.166, though the three came out in the measured order. From the stack with no layer, which wasn't the check's zero, they were 0.05 V off. The measured values were interpolated or scaled from other doses, and the other elements and quantities are unchecked at this one. Measured with Al alone, in other stacks: +40 mV for each 10¹⁴/cm² (Suarez-Segovia et al., IEEE Electron Device Letters), and +0.12 V for 0.56 nm of its oxide (Zheng et al., IEEE Transactions on Electron Devices, 2022). Measured with Dy alone, in other stacks: about −0.25 V from a 1 nm cap, of which an unknown share reached the interface (Van Elshocht et al., Journal of Vacuum Science and Technology B 27, 209, 2009).", "limits": "There is no silicon channel, gate metal or fixed charge, and the layer was put at the interface by hand. The potentials have no explicit long-range electrostatics. PET-MAD's energies favour large dipoles more than r²SCAN's do, so it probably exaggerates differences between layers. The slab's free faces can set its gap. The melt's height is fixed by an assumed volume for each oxide, which the added thickness mostly repeats.", "note": "This is one small glass. Its step scatters from glass to glass by 0.6 to 1.2 V, depending on the layer, so only the mean of many is a prediction. A state's shares are as our DFT code divides it among the atoms, and another division would give other shares.", "caution": "Some of these results are doubtful; see the notes after them.", "zero_of_the_shifts": "The blank only adds HfO₂ to HfO₂, which should shift nothing, yet its vacuum step lies 0.21 ± 0.05 V from that of the stack with no layer, for an unknown cause. So the zero of these shifts is unsure by about that much, and those from the blank were mostly more negative than the measured ones. This layer's mean shift is negative from the blank and positive from the stack with no layer, so the calculation doesn't show which way it moves a threshold.", "threshold_shift_of_all_cells_V": {"mean": -0.112, "standard_error": 0.088, "cells": 124, "mean_from_the_stack_with_no_layer": 0.103}, "r2SCAN": {"vacuum_step_hafnia_less_silica_eV": -1.818, "slab_gap_eV": 3.936, "highest_filled_state_shares": {"Si": 0.04, "O": 0.95, "Hf": 0.0, "Al": 0.0, "Dy": 0.0}, "lowest_empty_state_shares": {"Si": 0.0, "O": 0.4, "Hf": 0.59, "Al": 0.0, "Dy": 0.01}, "threshold_shift_V": 1.152, "largest_force_left_eV_per_angstrom": 0.25, "dopants": {"Al": {"effective_coordination_number": 4.28, "oxygen_bond_angstrom": 1.811, "share_of_its_oxygens_on_Si": 0.56, "share_of_its_oxygens_on_Hf": 0.56}, "Dy": {"effective_coordination_number": 5.13, "oxygen_bond_angstrom": 2.276, "share_of_its_oxygens_on_Si": 0.4, "share_of_its_oxygens_on_Hf": 0.7}}, "Si_O_Si_bridges": 43, "oxygens_on_one_Si": 11, "O_O_bonds": 0}, "structure_from_the_learned_potentials": {"cell_angstrom": [10.5, 10.5, 28.0], "elements": "Si O Si O O O O O O Si O O Si O O O Si O O O Si O O O Si O O O O O Si O Si Si Si Si Si Si O O O O O Si Si O O O Si O O Si O Si Si O O Si O Si O O O O Si O O O O O Si O O O O Hf O O O O Hf O O Hf O Hf Hf O O O O O Hf O Hf O Hf O Hf Hf Hf O Hf O Hf O Hf O Hf O O Hf O O Hf O Hf O O O O O O Hf Hf Hf Hf O O O O Hf O O O O O O O O O Hf O O Al Dy O O O O Dy O Al O", "tags": "1101011001111011100000001111101011110001110010010010100110011011100100011222211212221212111121121112121222112221121122111211122112222222111122121111111111", "positions_angstrom": [[1.303, 5.837, 12.59], [8.919, 1.903, 12.689], [9.562, 9.841, 6.639], [0.304, 6.93, 11.94], [8.583, 8.67, 6.031], [6.188, 5.977, 14.502], [8.1, 7.975, 15.227], [3.155, 3.699, 8.195], [9.185, 4.072, 5.935], [3.963, 6.638, 11.244], [3.043, 2.358, 11.548], [6.379, 2.51, 13.225], [7.498, 7.73, 9.86], [2.905, 9.26, 7.927], [2.684, 10.388, 10.407], [5.834, 3.743, 9.853], [2.59, 8.956, 9.541], [1.441, 1.63, 7.63], [7.373, 2.01, 6.114], [2.531, 6.176, 7.644], [7.741, 3.559, 6.566], [5.068, 5.57, 7.924], [2.299, 7.861, 5.704], [6.284, 1.317, 8.386], [7.475, 6.801, 14.115], [1.11, 2.926, 9.868], [9.075, 7.69, 10.162], [5.13, 5.272, 11.873], [7.379, 7.722, 12.815], [8.574, 0.166, 7.656], [6.14, 8.636, 12.231], [7.752, 3.458, 8.221], [2.571, 0.772, 11.732], [6.82, 2.587, 9.267], [6.373, 4.902, 10.881], [7.587, 2.588, 12.12], [7.122, 0.737, 7.129], [2.515, 6.272, 6.027], [0.587, 4.054, 7.65], [3.131, 0.145, 13.07], [9.891, 4.416, 16.581], [3.526, 5.5, 10.054], [2.121, 0.061, 5.726], [1.067, 1.28, 6.061], [9.421, 9.096, 15.288], [4.037, 5.784, 5.55], [10.129, 0.573, 5.727], [1.092, 8.392, 9.829], [3.575, 5.255, 8.479], [0.416, 9.106, 7.151], [7.581, 4.224, 11.764], [7.108, 8.424, 6.73], [1.142, 5.666, 14.193], [5.492, 5.781, 6.364], [1.964, 9.177, 6.601], [6.713, 8.886, 10.712], [4.188, 2.324, 14.993], [1.657, 3.068, 8.366], [7.347, 8.009, 8.29], [1.5, 2.922, 11.407], [6.857, 6.26, 10.165], [6.373, 9.893, 6.571], [10.139, 9.568, 11.673], [2.805, 6.301, 12.352], [10.407, 8.179, 10.924], [0.985, 2.749, 5.352], [1.237, 5.369, 5.479], [7.435, 1.92, 10.615], [6.233, 7.219, 6.098], [6.572, 4.59, 6.038], [0.334, 4.105, 6.049], [9.616, 10.216, 14.214], [5.887, 9.92, 13.201], [2.397, 8.188, 20.827], [0.634, 3.255, 22.642], [4.146, 7.075, 21.114], [5.892, 5.668, 20.628], [0.704, 6.833, 19.001], [4.142, 1.55, 18.925], [7.65, 0.448, 22.579], [5.908, 0.213, 18.504], [4.142, 3.259, 22.641], [0.641, 0.446, 22.585], [4.14, 1.824, 21.116], [8.746, 5.78, 14.098], [0.646, 7.072, 21.121], [9.428, 5.414, 18.591], [7.638, 3.258, 22.638], [0.647, 4.269, 18.853], [7.713, 4.33, 18.411], [7.721, 9.53, 18.89], [0.629, 1.534, 19.01], [9.388, 4.408, 22.216], [0.967, 1.395, 12.046], [5.858, 5.371, 18.42], [2.384, 0.411, 20.631], [9.368, 0.31, 18.449], [3.626, 7.901, 10.132], [10.159, 6.02, 15.357], [2.388, 4.407, 22.216], [2.369, 0.283, 18.56], [5.89, 2.939, 20.821], [4.549, 0.338, 14.399], [4.139, 5.699, 22.582], [0.636, 1.821, 21.114], [4.152, 8.507, 22.642], [7.581, 8.108, 17.456], [9.517, 6.936, 17.243], [5.891, 4.409, 22.21], [7.646, 8.508, 22.64], [5.897, 8.191, 20.819], [4.25, 8.145, 17.075], [2.328, 7.149, 17.085], [9.389, 5.668, 20.635], [2.471, 5.524, 18.489], [7.643, 6.773, 19.008], [9.399, 9.66, 22.212], [9.4, 8.189, 20.827], [4.159, 4.259, 18.656], [2.301, 1.559, 17.024], [3.943, 9.518, 18.493], [0.651, 8.504, 22.648], [3.862, 9.45, 15.587], [4.116, 2.799, 17.082], [0.74, 2.918, 17.377], [7.641, 1.824, 21.11], [5.899, 9.657, 22.211], [4.151, 6.781, 18.924], [0.743, 9.549, 18.154], [5.894, 0.415, 20.628], [7.637, 5.7, 22.588], [7.646, 7.074, 21.115], [4.143, 0.448, 22.584], [2.387, 2.936, 20.83], [9.395, 0.414, 20.624], [2.382, 5.663, 20.632], [8.951, 9.65, 16.747], [6.018, 9.303, 17.052], [5.904, 6.856, 17.056], [5.795, 1.444, 16.919], [0.64, 5.696, 22.593], [2.398, 9.657, 22.216], [7.635, 1.539, 18.859], [9.388, 2.942, 20.822], [0.708, 7.901, 17.483], [7.575, 2.777, 16.922], [4.84, 7.713, 12.181], [2.369, 4.137, 16.897], [5.704, 4.079, 16.624], [1.061, 4.282, 12.084], [5.194, 4.158, 13.931], [9.563, 1.762, 17.001], [9.898, 0.469, 12.648], [0.228, 8.127, 15.56]]}, "structure_after_r2SCAN": {"cell_angstrom": [10.5, 10.5, 28.0], "elements": "Si O Si O O O O O O Si O O Si O O O Si O O O Si O O O Si O O O O O Si O Si Si Si Si Si Si O O O O O Si Si O O O Si O O Si O Si Si O O Si O Si O O O O Si O O O O O Si O O O O Hf O O O O Hf O O Hf O Hf Hf O O O O O Hf O Hf O Hf O Hf Hf Hf O Hf O Hf O Hf O Hf O O Hf O O Hf O Hf O O O O O O Hf Hf Hf Hf O O O O Hf O O O O O O O O O Hf O O Al Dy O O O O Dy O Al O", "tags": "1101011001111011100000001111101011110001110010010010100110011011100100011222211212221212111121121112121222112221121122111211122112222222111122121111111111", "positions_angstrom": [[1.528, 5.936, 12.522], [9.198, 1.919, 12.497], [9.562, 9.841, 6.639], [0.376, 6.943, 11.967], [8.583, 8.67, 6.031], [6.471, 6.283, 14.45], [8.797, 7.994, 15.08], [3.155, 3.699, 8.195], [9.185, 4.072, 5.935], [4.158, 6.735, 11.194], [3.3, 2.43, 11.259], [6.645, 2.179, 13.295], [7.691, 7.679, 9.809], [2.905, 9.26, 7.927], [2.867, 10.36, 10.408], [5.896, 3.734, 9.892], [2.772, 8.941, 9.535], [1.441, 1.63, 7.63], [7.373, 2.01, 6.114], [2.531, 6.176, 7.644], [7.741, 3.559, 6.566], [5.068, 5.57, 7.924], [2.299, 7.861, 5.704], [6.284, 1.317, 8.386], [7.864, 6.9, 14.044], [1.115, 2.932, 9.87], [9.285, 7.644, 10.023], [5.217, 5.331, 11.878], [7.763, 7.783, 12.724], [8.574, 0.166, 7.656], [6.466, 8.649, 12.158], [7.752, 3.458, 8.221], [2.917, 0.864, 11.646], [6.843, 2.576, 9.254], [6.438, 4.891, 10.9], [7.74, 2.44, 12.097], [7.122, 0.737, 7.129], [2.515, 6.272, 6.027], [0.587, 4.054, 7.65], [3.672, 0.431, 12.964], [10.436, 4.598, 16.507], [3.596, 5.553, 10.053], [2.121, 0.061, 5.726], [1.067, 1.28, 6.061], [10.054, 9.218, 15.163], [4.037, 5.784, 5.55], [10.129, 0.573, 5.727], [1.337, 8.275, 9.875], [3.575, 5.255, 8.479], [0.416, 9.106, 7.151], [7.461, 4.116, 11.976], [7.108, 8.424, 6.73], [1.414, 5.709, 14.121], [5.492, 5.781, 6.364], [1.964, 9.177, 6.601], [6.992, 8.885, 10.639], [4.688, 2.631, 14.932], [1.657, 3.068, 8.366], [7.347, 8.009, 8.29], [1.758, 2.98, 11.324], [7.088, 6.19, 10.205], [6.373, 9.893, 6.571], [10.299, 9.599, 11.515], [2.93, 6.62, 12.254], [10.564, 8.156, 10.868], [0.985, 2.749, 5.352], [1.237, 5.369, 5.479], [7.516, 1.909, 10.573], [6.233, 7.219, 6.098], [6.572, 4.59, 6.038], [0.334, 4.105, 6.049], [10.168, 10.33, 14.075], [6.334, 9.964, 13.078], [3.071, 8.341, 20.7], [1.308, 3.408, 22.516], [4.82, 7.227, 20.987], [6.566, 5.821, 20.502], [1.383, 7.0, 18.85], [4.802, 1.711, 18.812], [8.324, 0.601, 22.452], [6.555, 0.398, 18.364], [4.816, 3.412, 22.514], [1.315, 0.599, 22.458], [4.814, 1.976, 20.989], [8.971, 5.701, 14.092], [1.32, 7.225, 20.994], [10.073, 5.576, 18.48], [8.312, 3.41, 22.512], [1.285, 4.429, 18.742], [8.347, 4.507, 18.343], [8.403, 9.705, 18.791], [1.289, 1.698, 18.885], [10.063, 4.56, 22.089], [1.314, 1.456, 12.056], [6.507, 5.562, 18.3], [3.059, 0.564, 20.504], [10.043, 0.466, 18.307], [3.934, 7.96, 10.026], [10.457, 6.2, 15.248], [3.062, 4.559, 22.089], [3.027, 0.443, 18.429], [6.564, 3.092, 20.694], [5.177, 0.654, 14.198], [4.813, 5.851, 22.455], [1.31, 1.974, 20.987], [4.826, 8.66, 22.516], [8.241, 8.289, 17.382], [10.15, 7.129, 17.164], [6.565, 4.561, 22.083], [8.32, 8.66, 22.513], [6.571, 8.344, 20.692], [4.929, 8.369, 16.862], [3.028, 7.364, 16.953], [10.063, 5.82, 20.508], [3.14, 5.729, 18.356], [8.307, 6.938, 18.906], [10.073, 9.812, 22.085], [10.074, 8.342, 20.7], [4.824, 4.436, 18.535], [2.954, 1.753, 16.932], [4.598, 9.695, 18.319], [1.325, 8.657, 22.521], [4.579, 9.741, 15.46], [4.758, 2.991, 16.985], [1.39, 3.106, 17.261], [8.316, 1.976, 20.983], [6.573, 9.809, 22.084], [4.824, 6.949, 18.808], [1.397, 9.712, 17.996], [6.568, 0.568, 20.502], [8.311, 5.853, 22.461], [8.32, 7.227, 20.988], [4.817, 0.601, 22.457], [3.061, 3.088, 20.704], [10.069, 0.567, 20.497], [3.056, 5.816, 20.506], [9.58, 9.797, 16.603], [6.712, 9.499, 16.934], [6.589, 7.053, 16.955], [6.439, 1.65, 16.793], [1.314, 5.849, 22.466], [3.072, 9.81, 22.089], [8.298, 1.708, 18.731], [10.062, 3.094, 20.695], [1.386, 8.059, 17.308], [8.241, 2.969, 16.864], [5.145, 7.759, 12.106], [3.007, 4.344, 16.8], [6.372, 4.269, 16.477], [1.424, 4.37, 12.002], [5.826, 4.27, 13.919], [10.228, 1.924, 16.878], [10.235, 0.518, 12.482], [0.855, 8.257, 15.426]]}, "notes_on_the_results": {"known_limit": "Where our DFT code holds a lanthanide's 4f shell in the core, it uses pslibrary's PAW files with an added f projector. That projector was set by agreement with VASP, so a repeat in VASP isn't wholly independent. "}, "run_times": ["melt and quench of 2 cells with the learned potential PET-MAD, 64 runs (154 atoms): 1,965 to 4,939 s each on 4 vCPUs (AMD EPYC, Intel Xeon).", "r²SCAN relaxation in our DFT code, 126 runs (154 atoms): 100 to 594 s each on 16 vCPUs (AMD EPYC, Intel Xeon).", "HSE06 single point in our DFT code, 4 runs (154 atoms): 413 to 609 s each on 16 vCPUs (AMD EPYC)."]}